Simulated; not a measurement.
{"formula": "SrHfSe3", "space_group": "Pnma", "property": "refractive index and optical absorption", "method": {"name": "r²SCAN+rVV10 by independent particles, moved to HSE06's gap, without excitons, local fields, phonons or spin–orbit coupling", "program": "dft", "known_error": "In our tests on 54 crystals with direct gaps over 1.2 eV, it missed the refractive index measured below the gap by 3% on average, while Abbe numbers were about a quarter too high, and absorption near the edge was often only half the measured."}, "notes": ["The onsets share the error of HSE06's gap. In our tests on 150 semiconductors to which it gave 1 to 4 eV, HSE06 missed the measured gap by 0.3 eV on average, and was up to about 1 eV too narrow in ionic ones.", "The remaining notes are on the crystal's structure and ground state.", "The gap in r²SCAN+rVV10 is typically 20 to 30% too narrow, by our tests.", "With spin–orbit coupling a gap in r²SCAN+rVV10 is usually too narrow, so it needn't be nearer the real one than the gap without."], "caution": "Some of these results are doubtful; see the notes after them.", "values": {"refractive_index_at_long_wavelengths": 2.92, "electronic_permittivity": 8.52, "refractive_index_at_589_nm": 3.75, "refractive_index_at_589_nm_by_polarisation": {"along a": 3.85, "along b": 3.71, "along c": 3.69}, "birefringence_at_long_wavelengths": 0.077, "birefringence_at_589_nm": 0.155, "abbe_number": null, "onset_of_direct_absorption_at_1_per_μm_eV": 1.84, "onset_above_band_gap_eV": 0.07, "onset_of_direct_absorption_at_10_per_μm_eV": 2.16, "direct_absorption_at_589_nm_per_μm": 7.2, "efficiency_of_an_ideal_solar_cell_0.5_μm_thick_by_direct_absorption_percent": 25.3}, "structure": {"cell": {"a": 7.41, "b": 10.129, "c": 6.945}, "sites": [["Sr", "4c", 0.0899, 0.25, 0.469], ["Hf", "4a", 0, 0, 0], ["Se", "4c", 0.484, 0.25, 0.6039], ["Se", "8d", 0.1922, 0.551, 0.6853]], "relaxed_in": "r²SCAN+rVV10", "starting_structure": "a calculated one from the Open Quantum Materials Database"}, "ground_state": {"method": "r²SCAN+rVV10", "program": "dft", "energy_above_hull_meV_per_atom": 25, "magnetic_order": "none"}, "notes_on_the_results": {"notes": ["Every transition is moved up by 0.39 eV, which makes the least direct gap 1.77 eV, as in HSE06. That is also its band gap.", "The transition across r²SCAN+rVV10's least direct gap, at Γ, is allowed: its Kane energy 2|p|²/m is 1.40 eV, as a mean over polarisations (1.0 along a, 1.9 along b and 1.3 along c). Several states lie at each end, and the Kane energy is summed over those at one end.", "The polarisations' onsets lie close together: their spread, from where one reaches 1 per μm to where all do, is 0.02 eV.", "Up to 9 eV, the mean ε₂, smoothed by 0.1 eV, has peaks of 13 at 3.7 eV, 7.2 at 5.7 eV and 6.8 at 7.8 eV.", "Light of 589 nm lies above the direct gap, so the index there is the real part of a complex one, which we haven't tested and which can change fast with the wavelength. The mean index doesn't rise from 656 nm to 486, where it is 3.52 and 3.47, so it has no Abbe number.", "Sunlight (AM1.5G) offers 20.5 mA/cm² above the band gap of 1.77 eV, of which a film 500 nm thick on a mirror, with no reflection at its front, absorbs 18.7. With only the radiative loss of a perfect absorber with that gap, a film's efficiency would be 25.3%.", "Spin–orbit coupling, which is left out, narrows the least direct gap by 0.21 eV, and may move the onsets by as much. The absorption at 589 nm could then be much stronger.", "The remaining notes are on the crystal's structure and ground state.", "The ground state's band edges weren't searched for again with spin–orbit coupling, so its gap with that may be too wide."]}, "run_times": {"this_property": ["HSE06 single point with band energies (20 atoms, 36 k-points, bands at 7 k-points): 36 s on 32 vCPUs (Intel Xeon).", "r²SCAN+rVV10 single point with independent-particle optics (20 atoms, 36 k-points, 18-point k-mesh for the optics, 302 bands, k·p interpolation between the k-points): 4.5 min on 4 vCPUs (Intel Xeon).", "r²SCAN+rVV10 single point with independent-particle optics (20 atoms, 36 k-points, 1 k-point for the optics, 71 empty bands): 86 s on 4 vCPUs (Intel Xeon).", "Together these used 43 vCPU-minutes."]}}